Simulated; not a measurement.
{"formula": "MnCO3", "space_group": "R-3c", "property": "relaxed structure and formation energy", "method": {"name": "r²SCAN+U (U = 1.7 eV on Mn)", "program": "dft", "known_error": "On oxides and halides with a U in our tests, it missed measured formation enthalpies by 0.03 eV per atom and volumes by 1% on average. Its competing phases and elements may have used any of our builds. Put on one zero, their energies agreed within 0.13 meV per atom in nine of ten, but about one magnetic run in fifty ended in another state."}, "notes": ["The hull is built from a list of measured and predicted phases of these elements, in the same method. Most of those were relaxed by a learned potential and then loosely by DFT, which in a few left the potential's cell as it was.", "The energies of the metals with a U, and of O₂, F₂ and Cl₂, each have a shift that is fitted to measured formation enthalpies.", "The formation energy is relative to Mn's fitted energy, graphite and O₂'s fitted energy.", "In our tests on oxides of divalent Mn or Ni, the gap in r²SCAN with a U was mostly too narrow, by up to 1.8 eV.", "r²SCAN+U can choose the wrong magnetic order, or give one to a crystal that really has none."], "values": {"formation_energy_eV_per_atom": -1.855, "energy_above_hull_meV_per_atom": 0, "band_gap_eV": 4.31, "gap_is_direct": false, "least_direct_gap_eV": 4.53, "density_g_per_cm3": 3.7, "volume_Å3_per_atom": 10.31, "magnetic_order": "antiferromagnetic", "kind_of_order_is_decided_in_this_method": true, "net_moment_μB_per_formula_unit": 0.0, "dimensions_of_bonding": 3, "is_polar": false, "nearest_neighbours_Å": {"C–O": 1.29, "Mn–O": 2.2}, "neighbours": {"Mn": "6 O at 2.20 Å [MnO₆ octahedron]", "C": "3 O at 1.29 Å", "O": "1 C at 1.29 Å and 2 Mn at 2.20 Å"}, "shortest_distances_of_other_pairs_Å": {"Mn–Mn": 3.79}, "lowest_mixture_of_other_formulas": [{"formula": "CO2", "space_group": "Pa-3", "share_of_atoms": 0.5, "formation_energy_eV_per_atom": -1.463, "structure_is_from": "the Materials Project"}, {"formula": "Mn3O4", "space_group": "I4_1/amd", "share_of_atoms": 0.467, "formation_energy_eV_per_atom": -2.061}, {"formula": "C", "share_of_atoms": 0.033}], "energy_above_that_mixture_meV_per_atom": -161}, "measured": ["Measured at an unlisted temperature: a = 4.773 Å and c = 15.642 Å (Maslen et al., Acta Crystallographica B, 1995; COD 2101387). The relaxed volume is 0.2% larger. In the measured cell, the relaxed fractional coordinates put every atom within 0.01 Å of its measured place.", "The measured enthalpy of formation is −1.85 eV per atom, at 298 K, taken here to be of the form with space group R-3c (quoted by Duan et al., PLoS One, 2016).", "The measured magnetic order is antiferromagnetic, slightly canted, at low temperature (quoted by Kikkawa et al., arXiv:2107.08161, 2021).", "The measured Néel temperature is 34.3 K, by adiabatic calorimetry, on natural crystals (Robie et al., American Mineralogist, 1984).", "The measured direction of the moments is in the basal plane (quoted by Kikkawa et al., arXiv:2107.08161, 2021).", "The measured bulk modulus is 108 GPa (quoted by Chuliá-Jordán et al., The Journal of Physical Chemistry C, 2020).", "The measured hardness is 2.33 GPa, a mean Vickers hardness, by microindentation, on a polished section of the mineral (Young, thesis, 1961).", "The measured heat capacity is 16.16 J/(K·mol of atoms), at 298 K (assessed by Robie and Hemingway, U.S. Geological Survey Bulletin 2131, 1995).", "The measured standard entropy is 19.6 J/(K·mol of atoms), at 298 K (assessed by Robie and Hemingway, U.S. Geological Survey Bulletin 2131, 1995).", "The measured highest Raman-active phonon that isn't an LO mode is 1414 cm⁻¹, at room temperature, by Raman scattering, on a single crystal (Liang et al., Minerals, 2023).", "The measured static permittivity is 8.26, at 900 MHz, and up to 8.83 at lower frequencies, at room temperature, by impedance in a coaxial waveguide, on a powdered mineral (Church et al., Bureau of Mines Report of Investigations 9194, 1988).", "The measured refractive index is 1.816, for light polarised in the basal plane, extrapolated to pure MnCO₃, by fitting indices against composition, on natural crystals (assessed by Wayland, 1942).", "The measured elastic constants are C₁₁ = 224 GPa, C₁₂ = 93 GPa, C₁₃ = 76 GPa, C₃₃ = 133 GPa, C₄₄ = 44.5 GPa and C₆₆ = 66 ± 3 GPa, at room temperature, by Brillouin spectroscopy (quoted by Pennacchioni, thesis, 2022). In a magnet, the spins and their domains can soften a measured modulus.", "A measured enthalpy of formation is usually for about 298 K, and from the elements in their standard states. It includes zero-point motion and the heat that the compound and its elements take up from 0 K, which a calculated formation energy leaves out.", "A real order can be non-collinear, or repeat over a longer distance than any of the few arrangements that are calculated.", "Measured: density 3.7 g/cm³ (rhombohedral, single crystal).", "Measured: density 3.7 g/cm³ (rhodochrosite, at STP).", "Measured: formation enthalpy -212 kcal/mol (298 K).", "Measured: formation enthalpy -894.1 kJ/mol (rhodochrosite, 298.15 K).", "Measured: formation enthalpy -892 kJ/mol, or -1.849 eV/atom (calcite type, 298.15 K, third-law analysis of decomposition equilibria with measured entropy).", "Measured: volume 10.28 Å³/atom (diffraction).", "Measured: volume 10.32 Å³/atom (diffraction).", "Measured: volume 10.29 Å³/atom (295 K, diffraction)."], "structure": {"cell": {"a": 4.784, "c": 15.609}, "sites": [["Mn", "6b", 0, 0, 0], ["C", "6a", 0, 0, 0.25], ["O", "18e", 0.2688, 0, 0.25]], "relaxed_in": "r²SCAN+U (U = 1.7 eV on Mn)", "before_relaxation": {"source": "a calculated one from the Materials Project", "space_group": "Cc", "cell": {"a": 8.55, "b": 4.962, "c": 5.622, "beta": 109.99}, "sites": [["Mn", "4a", 0, 0.2061, 0], ["C", "4a", 0.1958, 0.3056, 0.6194], ["O", "4a", 0.0725, 0.3988, 0.6827], ["O", "4a", 0.1791, 0.0896, 0.485], ["O", "4a", 0.3353, 0.4337, 0.685]]}}, "notes_on_the_results": {"notes": ["DFT reaches this structure both by itself and after a learned potential has taken the relaxation's first steps. No distortion of lower symmetry was looked for, except any that an order of spins or orbitals brings, so the crystal may be unstable against one.", "The crystal's relaxation began in space group Cc with 10 atoms in the primitive cell, and ended within 0.03 Å of the higher symmetry of space group R-3c.", "Through its 6 O, Mn shares corners with 6 Mn (Mn–O–Mn 120°) and 6 C. Through its 3 O, C shares corners with 6 Mn.", "Another structure of this formula, one from the Materials Project in space group P2/c, lies 35 meV per atom above the crystal.", "The relaxed crystal is itself among the listed phases, one from the Materials Project, and the Materials Project or the COD lists a sample in its space group.", "Occupations of the d shells' natural orbitals, out of 1 for each spin, with U = 1.7 eV on Mn: Mn, majority 1.00 × 3, 0.99 × 2 and minority 0.08 × 2, 0.02 × 3.", "The band gap is indirect, from the zone-boundary point k = (0.5, 0, 0.5) to the zone-boundary point k = (0, 0, 1.5). The least direct gap lies at the zone-boundary point k = (0, 0, 1.5). Here k is in the reciprocal axes of the conventional cell."]}, "run_times": {"relaxation_and_ground_state": ["The learned potential PET-OMat, first guess at the structure, which DFT may not use (10 atoms): 12 s on 4 vCPUs (AMD EPYC).", "r²SCAN+U single point, 11 runs (spin-polarised): from 6 s (10 atoms, 4×4×4 k-mesh, light settings) to 16 s (10 atoms, 180 k-points, light settings) on 4 vCPUs (Intel Xeon), summing to 2.0 min.", "r²SCAN+U single point, 4 runs (spin-polarised, light settings): from 9 s (10 atoms, 180 k-points) to 10 s (20 atoms, 90 k-points) on 16 vCPUs (Intel Xeon), summing to 39 s.", "r²SCAN+U relaxation, 5 runs (10 atoms, spin-polarised): from 8 s to 22 s (both of those: 96 k-points, 5 steps) on 16 vCPUs (Intel Xeon), summing to 76 s.", "r²SCAN+U relaxation, 2 runs (10 atoms, spin-polarised): 14 s (60 k-points, 2 steps) and 17 s (48 k-points, 9 steps) on 4 vCPUs (Intel Xeon).", "r²SCAN+U single point with band energies, 2 runs (10 atoms, 384 k-points, spin-polarised): 12 s (bands at 67 k-points) and 36 s (bands at 326 k-points) on 16 vCPUs.", "Together these used 54 vCPU-minutes."]}}